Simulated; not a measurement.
{"formula": "Li5NpN4", "space_group": "Immm", "property": "spin–orbit splittings at the band edges", "method": {"name": "r²SCAN with spin–orbit coupling", "program": "dft", "known_error": "In our tests on 11 semiconductors with no atom heavier than tellurium, r²SCAN's split-off energies were typically 5% under the measured ones (in Carrier and Wei, arXiv:cond-mat/0403409), while its gaps are usually too narrow, and its spin splittings have had only one test against measurement (Sakano et al., arXiv:1205.3005)."}, "notes": ["The bands, and so the gap, were made self-consistent with spin–orbit coupling, with no atom moved.", "The crystal has an inversion, which with time reversal keeps every level twofold, so no band's spins are split.", "Coordinates of k are in the reciprocal axes of the conventional cell.", "The remaining notes are on the crystal's structure and ground state.", "The ground state's two gaps alone don't show whether spin–orbit coupling has inverted the bands.", "With spin–orbit coupling a gap in r²SCAN is usually too narrow, unless the bands are inverted, so it needn't be nearer the real one than the gap without."], "values": {"r²SCAN_gap_without_the_coupling_eV": 0.69, "r²SCAN_gap_with_the_coupling_eV": 0.58, "valence_top_at": "zone-boundary point k = (0, 0, 1)", "conduction_bottom_at": "near k = (0, 0, 0.37)", "valence_spin_splitting_meV": 0, "valence_spin_splitting_coefficient_α_eV_Å": 0, "conduction_spin_splitting_meV": 0, "conduction_spin_splitting_coefficient_α_eV_Å": 0}, "structure": {"cell": {"a": 3.412, "b": 5.699, "c": 10.999}, "sites": [["Li", "2a", 0, 0, 0], ["Li", "8l", 0, 0.2275, 0.3207], ["Np", "2d", 0.5, 0, 0.5], ["N", "4h", 0, 0.2349, 0.5], ["N", "4j", 0.5, 0, 0.3169]], "relaxed_in": "r²SCAN", "starting_structure": "a calculated one from the Alexandria database"}, "ground_state": {"method": "r²SCAN", "program": "dft", "energy_above_hull_meV_per_atom": 69, "magnetic_order": "none"}, "notes_on_the_results": {"notes": ["Without the coupling, neither edge is a threefold level that lies clear of the other bands, so no split-off energy is given.", "The remaining notes are on the crystal's structure and ground state.", "At its size, the gap in r²SCAN is typically 20 to 40% too narrow, by our tests, and can be under half the real one."]}, "run_times": {"this_property": ["r²SCAN+SOC single point with band energies (10 atoms, 135 k-points, with a search for the band edges over many further k-points): 38 s on 16 vCPUs (Intel Xeon)."]}}